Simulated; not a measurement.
{"formula": "TmIn3", "space_group": "Pm-3m", "property": "relaxed structure and ground state", "method": {"name": "r²SCAN+D4", "program": "our DFT code", "in_general": "The crystal is relaxed with density functional theory in our DFT code, a plane-wave PAW code, using r²SCAN+D4, with spin. That is r²SCAN, a meta-GGA functional, with the D4 correction for dispersion forces. DFT starts from a learned potential's guess (PET-MAD or PET-OMat) where that lies near the starting structure, and from the starting structure too where the guess goes far. A few collinear magnetic orders are tried wherever a moment survives, and the relaxation keeps the starting symmetry unless such an order lowers it. All this is at 0 K, for perfectly ordered crystals, without zero-point energy, spin–orbit coupling or a Hubbard U. D4 adds an attraction between pairs of atoms, whose strength goes by their elements, their numbers of neighbours and their estimated charges, and a term for triples. For many elements the pairs' strength can change abruptly with the number of neighbours, which put steps of up to 40 meV per atom in the energies of their measured crystals as we scaled the cells. Such steps turned up with Be, Na, Mg, K, Ca, Cr, Mn, Fe, Co, Ni, Rb, Sr, Tc, Ru, Pd, In, Sn, Cs, Ba, Eu, Re, Os, Tl and Pb, though seldom with some of them. Smaller ones, of up to about 7 meV per atom, also turned up with some of the other elements, most often Mo and W.", "caveats": ["Holding 4f in the core leaves false steps in formation energy. Beyond La's own error against measurement, our sesquioxides in plain r²SCAN are bound too weakly by 0.4 eV for each Pr, 0.25 for Nd and 0.1 for Sm, and too strongly by up to 0.1 for Tb to Er and 0.2 for Tm.", "The steps are smaller in alloys. The energy above competing phases mostly cancels these steps. A frozen 4f shell overstates the lanthanides' contraction. In our r²SCAN tests against measured cells, insulators' volumes were typically 2% too large with Pr or Nd and 1 to 2% too small with Dy to Tm, against 0.5% too large with Y, La or Lu.", "Our PAW files hold the 4f electrons of Tm in the core, as those of a trivalent ion, so its 4f moments and levels are left out unless a method treats that shell by name."]}, "notes": ["Tm is calculated as trivalent, with its 4f electrons held in the core, so their moment and levels are left out. Its PAW file is pslibrary's, regenerated by Quantum ESPRESSO 7.5's atomic code with an added f projector that was set by agreement with VASP.", "Holding 4f in the core leaves false steps in formation energy. Beyond La's own error against measurement, our sesquioxides in plain r²SCAN are bound too weakly by 0.4 eV for each Pr, 0.25 for Nd and 0.1 for Sm, and too strongly by up to 0.1 for Tb to Er and 0.2 for Tm. Gd's and Lu's, with 4f in the valence, are 0.15 and 0.2 too weak on that scale. The steps are smaller in alloys. The energy above competing phases mostly cancels these steps. A frozen 4f shell overstates the lanthanides' contraction. In our r²SCAN tests against measured cells, insulators' volumes were typically 2% too large with Pr or Nd and 1 to 2% too small with Dy to Tm, against 0.5% too large with Y, La or Lu.", "The dispersion term of r²SCAN+D4 can change abruptly with an atom's number of neighbours. As we scaled measured crystals' cells, this put steps of up to 8 meV per atom in the energies of some with In. We didn't check this crystal or its elements' references for such a step. One could make its cell and energy wrong."], "values": {"volume_Å3_per_atom": 23.66, "density_g_per_cm3": 9.01, "formation_energy_eV_per_atom": -0.485, "band_gap_eV": 0.0, "magnetic_order_without_4f_moments": "none"}, "structure": {"cell": {"a": 4.557}, "sites": [["Tm", "1a", 0, 0, 0], ["In", "3c", 0, 0.5, 0.5]], "relaxed_in": "r²SCAN+D4", "starting_structure": "a measured one from the Crystallography Open Database", "before_relaxation": {"space_group": "Pm-3m", "cell": {"a": 4.549}, "sites": [["Tm", "1a", 0, 0, 0], ["In", "3c", 0, 0.5, 0.5]]}}, "measured": ["Measured at an unlisted temperature: a = 4.549 Å (Yatsenko et al., Journal of the Less-Common Metals 90, 95, 1983; COD 1539395). The relaxed volume is 0.5% larger."], "notes_on_the_results": {"notes": ["Relaxed TmIn₃: space group Pm-3m, 4 atoms in the primitive cell, 23.66 Å³ per atom, 9.01 g/cm³", "Neighbours: Tm has 12 In at 3.22 Å [cuboctahedron]. In has 4 Tm at 3.22 Å and 8 In at 3.22 Å [cuboctahedron].", "Formation energy: −0.485 eV per atom, from hcp Tm (space group P6_3/mmc, with weak ferromagnetic 5d moments in r²SCAN+D4) and fcc In (space group Fm-3m, not its usual form).", "Magnetism: no moments. No lower state came from starting with parallel or opposed spins. Tm's 4f moment is left out, since its 4f electrons are held in the core.", "Band gap (r²SCAN+D4): none, so it is a metal. The density of states at the Fermi level, averaged over about 0.1 eV, is 0.48 per eV per atom."]}, "run_times": {"this_calculation": ["Our DFT code, r²SCAN+D4 single point, 8 runs: from 4 s (4 atoms, 500 k-points, light settings) to 10 s (8 atoms, 250 k-points, spin-polarised, light settings) on 4 vCPUs (Intel Xeon), summing to 54 s.", "Our DFT code, r²SCAN+D4 relaxation (4 atoms, 500 k-points, 5 steps): 7 s on 4 vCPUs (Intel Xeon).", "Our DFT code, r²SCAN+D4 relaxation (4 atoms, 2,916 k-points, 4 steps): 6 s on 16 vCPUs (Intel Xeon).", "Our DFT code, r²SCAN+D4 single point with band energies (4 atoms, 500 k-points, bands at 91 k-points): 5 s on 4 vCPUs (Intel Xeon).", "Together these used 6.0 vCPU-minutes."]}}